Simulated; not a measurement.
{"formula": "Ba2Au4GeSi3", "space_group": "P-4m2", "property": "Mössbauer parameters", "of": {"nucleus": "197Au"}, "method": {"name": "r²SCAN", "program": "dft", "known_error": "Those of linear gold(I) were 11 to 38% too small, and those of square-planar gold(III) up to 1.9 mm/s off, most of all where the measured one is near zero."}, "notes": ["Spin–orbit coupling is left out, which can move the gradients at and beside Au. In our tests it moved some heavy elements' by next to nothing, and Bi's in Bi₂Se₃ by over half.", "The line was fitted to shifts from −1.47 to +2.45 mm/s, so one outside that range may be further off."], "caution": "Some of these results are doubtful; see the notes after them.", "values": {"sites": {"Au1": {"isomer_shift_mm_per_s": null, "quadrupole_splitting_mm_per_s": -0.39, "Vzz_1e21_V_per_m2": -3.69, "asymmetry": 0, "Vzz_axis": "along c"}, "Au2": {"isomer_shift_mm_per_s": null, "quadrupole_splitting_mm_per_s": -0.41, "Vzz_1e21_V_per_m2": -3.84, "asymmetry": 0, "Vzz_axis": "along c"}, "Au3": {"isomer_shift_mm_per_s": null, "quadrupole_splitting_mm_per_s": 0.55, "Vzz_1e21_V_per_m2": 4.75, "asymmetry": 0.73, "Vzz_axis": "at right angles to c"}}}, "structure": {"cell": {"a": 4.555, "c": 10.436}, "sites": [["Ba", "2g", 0, 0.5, 0.2504], ["Au", "1a", 0, 0, 0], ["Au", "1b", 0.5, 0.5, 0], ["Au", "2g", 0, 0.5, 0.6273], ["Ge", "1c", 0.5, 0.5, 0.5], ["Si", "1d", 0, 0, 0.5], ["Si", "2g", 0, 0.5, 0.8765]], "relaxed_in": "r²SCAN", "starting_structure": "a calculated one from the Alexandria database"}, "ground_state": {"method": "r²SCAN", "program": "dft", "energy_above_hull_meV_per_atom": 60, "magnetic_order": "none"}, "notes_on_the_results": {"notes": ["The parameters are for atoms at rest. Velocities are for the γ ray of 77.3 keV. The splitting has the sign of eQVzz, for the ground level's tabulated quadrupole moment Q of +547 mb (Stone, IAEA, INDC(NDS)-0833, 2021). A site's number counts its element's sites in the structure's order.", "At Au1 the isomer shift comes out as +3.01 mm/s.", "At Au1, a coarser mesh of k-points changes the quadrupole splitting by 0.03 mm/s.", "At Au2 the isomer shift comes out as +3.01 mm/s.", "At Au2, a coarser mesh of k-points changes the quadrupole splitting by 0.03 mm/s.", "At Au3 the isomer shift comes out as +3.81 mm/s.", "By Löwdin's projections in the DFT code, Au1's d orbitals hold 9.58 electrons, and dxy + dx²−y² − (dxz + dyz)/2 − dz² is 0.00, with z along the axis of Vzz; Au2's d orbitals hold 9.58 electrons, and dxy + dx²−y² − (dxz + dyz)/2 − dz² is 0.00, with z along the axis of Vzz; Au3's d orbitals hold 9.52 electrons, and dxy + dx²−y² − (dxz + dyz)/2 − dz² is +0.01, with z along the axis of Vzz. These counts move charge from anions to cations, so they compare only between sites with like neighbours, and to about 0.03 electron. A positive imbalance makes Vzz more positive, but uneven p orbitals, which aren't counted, often outweigh it.", "The isomer shift is against a source in Pt, from the density at the nucleus by a straight line that is fitted to the measured shifts of 12 sites. It misses those by nearly a fifth of their range, so the shift isn't given as a value."]}, "run_times": {"this_property": ["r²SCAN single point with electric field gradients (10 atoms, 1,800 k-points): 2.3 min on 4 vCPUs (Intel Xeon).", "r²SCAN single point with electric field gradients on a coarser k-mesh as a check (10 atoms, 864 k-points): 1.7 min on 4 vCPUs (Intel Xeon).", "r²SCAN single point (10 atoms, 384 k-points): 37 s on 4 vCPUs (AMD EPYC).", "Together these used 18 vCPU-minutes."]}}